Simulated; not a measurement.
{"formula": "Ba2YbSbO6", "space_group": "Fm-3m", "property": "magnetic ground state among collinear orders", "method": {"name": "r²SCAN", "program": "dft", "known_error": "On compounds of Ce, Yb and the actinides in our tests, it told rightly whether a magnet has a net moment or is an antiferromagnet in 29 of 41, and gave moments to 30 of 43 that have no magnetic order."}, "notes": ["The moments are spins alone, and a site's is that within a sphere whose radius is about 0.4 of its atom's shortest bond.", "The values with spin–orbit coupling rest on a further run, with no atom moved and the spins started along c. All the others leave it out.", "r²SCAN binds trivalent Yb too weakly, by about 0.6 eV for each Yb atom beyond its usual error, and divalent YbCl₂ by 0.4, in our tests against measurement. It also puts Yb's filled 4f levels too high, which narrows the gap of a compound of divalent Yb or closes it.", "Beside the open 4f shell of trivalent Ce, Eu or Yb, the gap in r²SCAN usually opens at the 4f levels, and was 4 to 8 times too narrow in our tests on five oxides.", "With spin–orbit coupling a gap in r²SCAN is usually too narrow, so it needn't be nearer the real one than the gap without."], "caution": "Some of these results are doubtful; see the notes after them.", "values": {"magnetic_order": "ferromagnetic", "kind_of_order_is_decided_in_this_method": false, "net_moment_μB_per_formula_unit": 1.0, "magnetisation_T": 0.079, "site_moments_μB": {"Yb": 0.94}, "with_spin_orbit": {"sizes_of_spin_moments_μB": {"Yb": 0.86}, "net_spin_moment_μB_per_formula_unit": 0.91}, "without_it_on_the_same_k_points": {"sizes_of_spin_moments_μB": {"Yb": 0.94}, "net_spin_moment_μB_per_formula_unit": 1.0}, "list_of_orders_from_another_structure_or_filling": [{"order": "spins opposed in 2/3 of the Yb–Yb pairs at 5.93 Å", "energy_meV_per_magnetic_atom": -249}, {"order": "spins opposed in half of the Yb–Yb pairs at 5.93 Å", "energy_meV_per_magnetic_atom": -249}, {"order": "parallel spins", "energy_meV_per_magnetic_atom": 0}]}, "structure": {"cell": {"a": 8.38}, "sites": [["Ba", "8c", 0.25, 0.25, 0.25], ["Yb", "4a", 0, 0, 0], ["Sb", "4b", 0.5, 0.5, 0.5], ["O", "24e", 0.2622, 0, 0]], "relaxed_in": "r²SCAN", "starting_structure": "a measured one from the Crystallography Open Database"}, "ground_state": {"method": "r²SCAN", "program": "dft", "energy_above_hull_meV_per_atom": 0}, "notes_on_the_results": {"notes": ["By their coarse meshes of k-points, the list's energies can be several meV off.", "The runs in the list of orders had another structure, spin state or filling of the orbitals than the ground state, so their energies don't measure the coupling of its spins.", "The magnetic order is undecided, since the lowest states are too close to rank with confidence. One of them has opposed spins and no net moment, and the values are for another.", "This is the lowest state found from 11 collinear starts. The list's distances and energies, per Yb, are from rougher runs with fewer k-points, on one structure close to the final one. With the two compared states relaxed and with the full k-points, the best other state lies 0.5 meV per Yb higher. In the list, the state at 0 is a metal.", "Parallel spins gain 401 meV per Yb on leaving the crystal's symmetry, under which the electrons share a degenerate level's orbitals equally. That comes from filling some of those orbitals rather than others, together with the distortion, and mostly from the filling if the atoms hardly move.", "Spin–orbit coupling, which the search of orders leaves out, splits an f shell's levels by itself, so the real crystal may gain nothing by distorting."]}}